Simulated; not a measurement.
{"formula": "Tl4Y3PaTe8", "space_group": "R-3m", "property": "magnetic ground state among collinear orders", "method": {"name": "r²SCAN+rVV10", "program": "dft", "known_error": "On compounds of Ce, Yb and the actinides in our tests, it told rightly whether a magnet has a net moment or is an antiferromagnet in 29 of 41, and gave moments to 30 of 43 that have no magnetic order. Its competing phases and elements may have used any of our builds. Put on one zero, their energies agreed within 0.13 meV per atom in nine of ten, but about one magnetic run in fifty ended in another state."}, "notes": ["The moments are spins alone, and a site's is that within a sphere whose radius is about 0.4 of its atom's shortest bond.", "The values with spin–orbit coupling rest on a further run, with no atom moved and the spins started along c. All the others leave it out.", "Few compounds of Pa have been made, so a missing competing phase is likelier than usual.", "A partly filled 5f shell has several states in r²SCAN, and a calculation can end in one that is up to 0.1 eV per atom above the lowest, with another gap and another ranking of the magnetic orders. In our tests, r²SCAN's volumes for metals with moments on uranium, plutonium or americium ran from 6% too small to 15% too large.", "r²SCAN+rVV10 can give a metal moments that are too large, or that the real one lacks, and can choose the wrong order."], "caution": "Some of these results are doubtful; see the notes after them.", "values": {"magnetic_order": "antiferromagnetic", "kind_of_order_is_decided_in_this_method": false, "net_moment_μB_per_formula_unit": 0.0, "site_moments_μB": {"Y": [0.05, -0.05], "Pa": [1.47, -1.47]}, "with_spin_orbit": {"sizes_of_spin_moments_μB": {"Pa": 1.3}}, "without_it_on_the_same_k_points": {"sizes_of_spin_moments_μB": {"Pa": 1.46}}, "list_of_orders": [{"order": "the ground state's order (spins opposed in none of the Pa–Pa pairs at 8.81 Å, none at 8.84 Å and all at 9.60 Å)", "energy_meV_per_magnetic_atom": -0.6}, {"order": "parallel spins", "energy_meV_per_magnetic_atom": 0}, {"order": "spins opposed in none of the Pa–Pa pairs at 8.81 Å, all at 8.84 Å and all at 9.60 Å", "energy_meV_per_magnetic_atom": 16.2}, {"order": "spins opposed in none of the Pa–Pa pairs at 8.81 Å, all at 8.84 Å and none at 9.60 Å", "energy_meV_per_magnetic_atom": 16.2}, {"order": "spins opposed in all of the Pa–Pa pairs at 8.81 Å, half at 8.84 Å and half at 9.60 Å", "energy_meV_per_magnetic_atom": 19.1}]}, "structure": {"cell": {"a": 8.833, "c": 24.424}, "sites": [["Tl", "3a", 0, 0, 0], ["Tl", "9e", 0.5, 0, 0], ["Y", "9d", 0.5, 0, 0.5], ["Pa", "3b", 0, 0, 0.5], ["Te", "6c", 0, 0, 0.2383], ["Te", "18h", 0.1646, 0.8354, 0.0937]], "relaxed_in": "r²SCAN+rVV10", "starting_structure": "a calculated one from the Alexandria database"}, "ground_state": {"method": "r²SCAN+rVV10", "program": "dft", "energy_above_hull_meV_per_atom": 26}, "notes_on_the_results": {"notes": ["By their coarse meshes of k-points, the list's energies can be several meV off.", "The moments on protactinium are the spins alone, without the orbital moment, which opposes the spin and is usually as large or larger. The real moments on protactinium, and their order, may be quite different, and in many such metals they vanish.", "The magnetic order is undecided, since the lowest states are too close to rank with confidence. One of them has a net moment of 2.0 μB per formula unit, and the values are for another. Spins are parallel out to 8.83 Å, and opposed in all of the Pa–Pa pairs at 9.61 Å and in all at 13.05 Å. The spins form alternating (001) layers, 8.1 Å apart. With its spins parallel, the net moment is 2.00 μB per formula unit, which counts the spin outside the spheres too.", "This is the lowest state found from 12 collinear starts. The list's distances and energies, per Pa, are from rougher runs with fewer k-points, on one structure close to the final one. With the two compared states relaxed and with the full k-points, this state lies 0.8 meV per Pa below parallel spins.", "The starting structure's symmetry leaves electrons in a partly filled degenerate level, so strains that split it were tried too, and led to this state. Parallel spins weren't found with the same distortion, so the small difference between the two may hold more than a coupling of the spins.", "Spin–orbit coupling, which the search of orders leaves out, splits an f shell's levels by itself, so the real crystal may gain nothing by distorting.", "A distortion to a lower symmetry strains the crystal by up to 0.3%, which is averaged out in the structure that is given.", "The ground state's Fermi level lies about 0.3 eV above a gap of about 0.6 eV, with 4 electrons between them for every 32 atoms. DFT can miss strong correlation in the 5f bands of protactinium, so the real states at the Fermi level may be quite different.", "Spin–orbit coupling takes the ground state's density of states at the Fermi level from 0.18 to 0.22 per eV per atom."]}}